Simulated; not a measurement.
{"formula": "Ca2LaRuO6", "space_group": "P-1", "property": "phonon spectrum", "method": {"name": "harmonic phonons by finite displacements in r²SCAN", "program": "The DFT code for the forces and phonopy 4.13 for the interpolation, with our own scripts for the force constants and sums", "known_error": "In our tests of r²SCAN on magnetic insulators, mostly with a U, the highest optical frequency at Γ, without any longitudinal shift, was typically 1% from the measured one and at worst 35% (17 crystals), and the entropy, which lacks the spins' part, up to 22% too low (4)."}, "notes": ["The force constants are from frozen waves at 8 distinct wavevectors, on a superlattice that is at least 11 Å across.", "The LO–TO splitting is from Born charges and ε∞ found by perturbation theory with PBEsol+U, on the crystal as relaxed in PBEsol+U, with a U of 3.5 eV on Ru, so the longitudinal modes and the highest frequency are less sure than the rest.", "The sums over the modes are given whether or not the crystal survives to each temperature, and leave out anharmonicity, thermal expansion and the spins' part.", "An instability between the calculated wavevectors could be missed, as could a weak one to a uniform strain.", "The Debye temperature is that of a Debye spectrum with the same mean frequency, and can lie far from the usual one, which rests on the sound waves.", "The dispersion's lines are in the reciprocal axes of the conventional cell, and run from Γ up to the wave that doubles the primitive cell. A point with * is interpolated, which is least sure for the lowest branches, and can make a real mode imaginary. At ζ = 0 the longitudinal modes have their shift for that direction.", "Wavevectors q are in the reciprocal axes of the conventional cell.", "The remaining notes are on the crystal's structure and ground state.", "r²SCAN can choose the wrong magnetic order, or give one to a crystal that really has none."], "caution": "The crystal's structure or ground state is in some doubt; see the notes after the results.", "structure": {"cell": {"a": 5.601, "b": 5.851, "c": 8.095, "alpha": 89.43, "beta": 89.76, "gamma": 89.95}, "sites": [["Ca", "1a", 0, 0, 0], ["Ca", "1h", 0.5, 0.5, 0.5], ["Ca", "2i", 0.0166, 0.553, 0.2445], ["La", "2i", 0.4868, 0.0577, 0.2521], ["Ru", "1b", 0, 0, 0.5], ["Ru", "1e", 0.5, 0.5, 0], ["O", "2i", 0.0992, 0.0545, 0.7285], ["O", "2i", 0.176, 0.2754, 0.43], ["O", "2i", 0.2221, 0.3158, 0.058], ["O", "2i", 0.2912, 0.8243, 0.4598], ["O", "2i", 0.3269, 0.7815, 0.0579], ["O", "2i", 0.3863, 0.5389, 0.772]], "relaxed_in": "r²SCAN", "starting_structure": "a calculated one from the Alexandria database"}, "values": {"has_imaginary_modes": false, "highest_frequency_cm-1": 700, "optical_frequencies_at_gamma_cm-1": [92, 102, 108, 112, 122, 125, 126, 136, 146, 155, 158, 161, 174, 187, 200, 205, 219, 230, 240, 242, 249, 258, 269, 275, 278, 281, 292, 294, 306, 308, 318, 337, 357, 357, 366, 373, 375, 385, 400, 410, 410, 415, 424, 448, 460, 502, 507, 522, 525, 546, 548, 553, 557, 581, 616, 693, 698], "frequencies_at_zone_boundary_cm-1": {"q = (1/2, 0, 1/2)": [54, 76, 82, 90, 92, 99, 106, 118, 119, 124, 137, 151, 160, 169, 172, 176, 180, 197, 210, 212, 223, 225, 232, 243, 263, 270, 275, 288, 293, 297, 309, 311, 317, 317, 324, 335, 365, 368, 378, 383, 391, 394, 398, 404, 434, 452, 460, 482, 511, 527, 528, 530, 540, 544, 553, 561, 665, 677, 698, 699], "q = (0, 0, 1/2)": [60, 61, 69, 72, 93, 107, 111, 118, 125, 132, 144, 147, 151, 161, 183, 185, 199, 203, 210, 212, 225, 227, 242, 247, 256, 263, 273, 276, 291, 296, 306, 307, 315, 322, 343, 350, 358, 366, 376, 376, 406, 406, 410, 413, 429, 433, 453, 455, 511, 517, 532, 532, 546, 554, 557, 558, 655, 655, 696, 697], "q = (1/2, 1/2, 0)": [63, 71, 86, 96, 104, 104, 105, 108, 118, 133, 142, 147, 155, 159, 167, 168, 177, 179, 181, 197, 225, 230, 238, 243, 250, 268, 275, 279, 281, 296, 307, 315, 324, 329, 350, 351, 355, 361, 386, 387, 388, 394, 403, 406, 435, 438, 459, 469, 517, 522, 532, 540, 545, 551, 581, 595, 617, 626, 690, 694], "q = (1/2, 0, 0)": [68, 79, 80, 92, 100, 104, 106, 107, 123, 124, 135, 142, 164, 169, 173, 174, 181, 191, 193, 205, 229, 232, 236, 251, 251, 267, 283, 283, 293, 299, 305, 306, 313, 317, 332, 341, 367, 369, 376, 386, 386, 391, 399, 410, 433, 445, 461, 468, 516, 528, 534, 538, 545, 547, 552, 558, 660, 670, 697, 698], "q = (1/2, 1/2, 1/2)": [69, 76, 89, 94, 98, 106, 107, 109, 113, 125, 137, 146, 156, 168, 170, 172, 178, 182, 188, 192, 218, 232, 244, 246, 261, 264, 265, 273, 278, 297, 318, 320, 334, 334, 342, 347, 362, 362, 382, 386, 388, 389, 396, 405, 423, 444, 457, 473, 520, 523, 530, 536, 555, 562, 577, 580, 630, 634, 692, 695], "q = (0, 1/2, 1/2)": [70, 77, 81, 84, 96, 98, 113, 114, 120, 123, 132, 143, 170, 177, 181, 186, 187, 195, 208, 214, 216, 226, 239, 260, 268, 270, 275, 281, 284, 284, 300, 308, 315, 321, 338, 353, 366, 373, 376, 381, 388, 392, 393, 408, 427, 448, 460, 473, 506, 513, 533, 535, 538, 548, 560, 564, 664, 680, 694, 696], "q = (0, 1/2, 0)": [71, 73, 86, 98, 98, 106, 106, 116, 122, 128, 140, 143, 144, 154, 183, 185, 187, 191, 203, 208, 222, 237, 248, 248, 266, 267, 276, 277, 285, 289, 300, 302, 327, 331, 340, 346, 363, 372, 374, 380, 393, 394, 399, 407, 424, 442, 460, 465, 516, 522, 529, 540, 544, 548, 561, 567, 657, 670, 693, 695]}, "dispersion_cm-1": {"(ζ, 0, 0)": {"ζ = 0": [0, 0, 0, 92, 102, 108, 112, 125, 125, 126, 136, 147, 155, 160, 162, 187, 193, 200, 212, 219, 230, 240, 244, 249, 258, 274, 278, 281, 291, 292, 296, 306, 312, 318, 337, 357, 358, 367, 374, 375, 400, 410, 410, 415, 423, 445, 450, 460, 504, 510, 525, 535, 548, 548, 553, 581, 616, 674, 693, 698], "ζ = 1/4*": [45, 52, 88, 89, 95, 98, 115, 119, 124, 129, 130, 144, 151, 165, 170, 182, 185, 195, 200, 205, 228, 240, 242, 253, 261, 268, 277, 282, 291, 298, 301, 311, 314, 318, 332, 353, 360, 366, 369, 378, 398, 400, 405, 411, 429, 445, 455, 465, 510, 518, 530, 532, 546, 549, 556, 571, 634, 675, 695, 699], "ζ = 1/2": [68, 79, 80, 92, 100, 104, 106, 107, 123, 124, 135, 142, 164, 169, 173, 174, 181, 191, 193, 205, 229, 232, 236, 251, 251, 267, 283, 283, 293, 299, 305, 306, 313, 317, 332, 341, 367, 369, 376, 386, 386, 391, 399, 410, 433, 445, 461, 468, 516, 528, 534, 538, 545, 547, 552, 558, 660, 670, 697, 698]}, "(0, ζ, 0)": {"ζ = 0": [0, 0, 0, 92, 102, 109, 112, 122, 125, 126, 136, 147, 155, 159, 163, 178, 187, 200, 215, 219, 237, 240, 247, 249, 263, 269, 278, 278, 281, 292, 297, 308, 311, 320, 337, 357, 363, 372, 375, 384, 394, 400, 410, 415, 419, 435, 449, 460, 503, 519, 525, 537, 548, 553, 555, 581, 616, 668, 693, 698], "ζ = 1/4*": [48, 50, 80, 93, 99, 106, 115, 120, 127, 130, 133, 136, 147, 170, 171, 178, 189, 189, 202, 213, 232, 238, 241, 255, 260, 270, 275, 280, 288, 289, 299, 307, 317, 331, 338, 347, 361, 373, 376, 383, 390, 401, 406, 411, 420, 437, 454, 465, 508, 525, 526, 534, 542, 552, 562, 576, 633, 671, 694, 698], "ζ = 1/2": [71, 73, 86, 98, 98, 106, 106, 116, 122, 128, 140, 143, 144, 154, 183, 185, 187, 191, 203, 208, 222, 237, 248, 248, 266, 267, 276, 277, 285, 289, 300, 302, 327, 331, 340, 346, 363, 372, 374, 380, 393, 394, 399, 407, 424, 442, 460, 465, 516, 522, 529, 540, 544, 548, 561, 567, 657, 670, 693, 695]}, "(0, 0, ζ)": {"ζ = 0": [0, 0, 0, 94, 102, 110, 112, 124, 126, 130, 136, 150, 155, 160, 169, 187, 188, 200, 205, 219, 232, 240, 243, 249, 264, 269, 278, 281, 289, 292, 299, 307, 312, 318, 338, 357, 358, 368, 375, 385, 400, 408, 410, 415, 419, 426, 449, 460, 505, 517, 525, 542, 548, 553, 555, 581, 616, 656, 693, 698], "ζ = 1/4*": [32, 37, 66, 86, 93, 101, 112, 121, 121, 135, 143, 145, 153, 165, 183, 187, 191, 198, 207, 214, 224, 236, 244, 252, 258, 265, 274, 281, 284, 298, 301, 309, 313, 320, 340, 354, 358, 366, 376, 381, 404, 406, 411, 414, 426, 428, 451, 458, 507, 518, 526, 540, 547, 553, 556, 566, 635, 658, 694, 698], "ζ = 1/2": [60, 61, 69, 72, 93, 107, 111, 118, 125, 132, 144, 147, 151, 161, 183, 185, 199, 203, 210, 212, 225, 227, 242, 247, 256, 263, 273, 276, 291, 296, 306, 307, 315, 322, 343, 350, 358, 366, 376, 376, 406, 406, 410, 413, 429, 433, 453, 455, 511, 517, 532, 532, 546, 554, 557, 558, 655, 655, 696, 697]}}, "density_of_states": {"bin_width_cm-1": 40, "percent_of_modes": [0, 4, 10, 8, 10, 6, 9, 8, 6, 10, 5, 5, 2, 9, 2, 1, 3, 3]}, "mean_frequency_cm-1": 319, "mean_frequency_by_element_cm-1": {"Ca": 223, "La": 128, "Ru": 263, "O": 393}, "debye_temperature_of_the_mean_frequency_K": 613, "widest_gap_cm-1": 21, "branch_groups": [{"branches": 48, "range_cm-1": [0, 482], "kinetic_energy_percent": {"O": 52, "Ca": 25, "La": 12, "Ru": 11}}, {"branches": 8, "range_cm-1": [502, 595], "kinetic_energy_percent": {"O": 92}}, {"branches": 2, "range_cm-1": [616, 680], "kinetic_energy_percent": {"O": 88}}, {"branches": 2, "range_cm-1": [689, 700], "kinetic_energy_percent": {"O": 98}}], "zero_point_energy_meV_per_atom": 59.4, "vibrational_free_energy_meV_per_atom": {"50 K": 59, "100 K": 58, "200 K": 47, "298 K": 29, "600 K": -63, "1000 K": -243}, "vibrational_entropy_J_per_K_mol_atoms": {"50 K": 1.4, "100 K": 5.3, "200 K": 14.0, "298 K": 21.2, "600 K": 36.7, "1000 K": 48.9}, "isochoric_heat_capacity_J_per_K_mol_atoms": {"50 K": 3.2, "100 K": 8.6, "200 K": 16.3, "298 K": 20.0, "600 K": 23.5, "1000 K": 24.4}, "isochoric_specific_heat_at_298_K_J_per_g_K": 0.481, "mean_on_site_force_constant_N_per_m": {"Ca": 139, "La": 178, "Ru": 554, "O": 170}, "rms_displacement_along_one_axis_at_298_K_Å": {"Ca": 0.09, "La": 0.075, "Ru": 0.058, "O": 0.092}, "rms_displacement_along_one_axis_at_0_K_Å": {"Ca": 0.049, "La": 0.034, "Ru": 0.03, "O": 0.059}, "rms_displacement_by_axis_at_298_K_Å": {"Ca": {"a": 0.086, "b": 0.08, "c": 0.102}, "La": {"a": 0.079, "b": 0.075, "c": 0.072}, "Ru": {"a": 0.058, "b": 0.057, "c": 0.06}, "O": {"a": 0.09, "b": 0.089, "c": 0.096}}}, "ground_state": {"method": "r²SCAN", "program": "dft", "energy_above_hull_meV_per_atom": 0, "magnetic_order": "antiferromagnetic"}, "notes_on_the_results": {"notes": ["The optical frequencies at Γ are without the shift of the longitudinal modes, which takes none above the highest.", "The zone's boundary is listed only where a wave doubles the cell. The softest mode there has 37% of its kinetic energy on Ca, 34% on O and 28% on La. O moves furthest.", "The forces are those of its calculated antiferromagnetic order at 0 K.", "The remaining notes are on the crystal's structure and ground state.", "Without a U, the gap in r²SCAN of a compound with moments on an open d shell can be several times too narrow.", "The ground state leaves out spin–orbit coupling, which is strong on Ru, and can change or remove the moments, and with them the order and any gap."]}, "run_times": {"this_property": ["r²SCAN single point, 289 runs (spin-polarised): from 29 s (40 atoms, 48 k-points) to 3.5 min (80 atoms, 24 k-points) on 16 vCPUs, summing to 7.9 h.", "PBEsol+U single point, 2 runs (40 atoms, spin-polarised): 35 s (16 k-points) and 73 s (90 k-points) on 16 vCPUs (Intel Xeon).", "PBEsol+U relaxation (40 atoms, 16 k-points, spin-polarised, 6 steps): 44 s on 16 vCPUs (Intel Xeon).", "PBEsol+U single point with band energies, 2 runs (40 atoms, 90 k-points, spin-polarised): 91 s (bands at 14 k-points) and 98 s (bands at 79 k-points) on 16 vCPUs (Intel Xeon).", "PBEsol+U DFPT permittivity and Born charges with their ground state (40 atoms, 48 k-points, further k-points of its own for the field's response, spin-polarised): 8.9 min on 16 vCPUs (Intel Xeon).", "phonopy, phonon spectrum and thermal properties from given force constants (20 atoms): 7 s on 4 vCPUs (AMD EPYC).", "phonopy, phonon density of states from given force constants (20 atoms): 4 s on 4 vCPUs (AMD EPYC).", "phonopy, phonon dispersion from given force constants (20 atoms): 2 s on 4 vCPUs (AMD EPYC).", "Together these used 130 vCPU-hours."]}}